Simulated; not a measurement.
{"formula": "ZrPdCuSi2", "space_group": "I-4m2", "property": "optical response and colour of a metal", "method": {"name": "r²SCAN", "program": "dft", "known_error": "In our tests on 21 metals, its reflectance near 633 nm missed the measured one by 4 percentage points in the median, but by 19 to 28 in copper, TiN and AuAl₂, and in an earlier test by 38 in VN."}, "notes": ["The spectrum is that of independent particles, without local fields or spin–orbit coupling. The free electrons' damping isn't calculated, but taken as 0.1 eV. The transitions between bands are smeared by 0.1 eV, and their lifetimes, which would smooth peaks and dips, are left out.", "A reflectance is a flat surface's at normal incidence, and the colour is that of its mirror reflection in daylight. They and ε are means over polarisations. The film is free-standing and has that mean ε, and the sunlight is AM1.5G. The sphere is far smaller than the wavelength, and a value for a range is a mean over photon energy.", "r²SCAN puts the filled d bands of Cu too high, so any transitions from them begin too low, in a true metal by some tenths of an eV.", "The lowest plasmon is taken as the first energy at which ε₁ rises through zero with an ε₂ under 2, or under 5 if that zero is sharp. The strongest peak of energy loss can lie far higher. Over 8 eV ε₁ often grazes zero, so the plasmon can be many eV wide, and another zero could have counted. Its energy hasn't been tested against measurement."], "structure": {"cell": {"a": 3.811, "c": 10.333}, "sites": [["Zr", "2a", 0, 0, 0], ["Pd", "2c", 0, 0.5, 0.25], ["Cu", "2d", 0, 0.5, 0.75], ["Si", "4e", 0, 0, 0.3894]], "relaxed_in": "r²SCAN", "starting_structure": "a guess, made by putting other elements into another crystal's structure, and relaxing or resizing it with learned potentials"}, "values": {"unscreened_plasma_energy_of_free_electrons_eV": 4.27, "polarisation_of_plasmon_and_onset": "none, as they are those of the mean ε", "lowest_plasmon_eV": 17.81, "interband_onset_eV": null, "reflectance_percent": {"450 nm": 50, "550 nm": 51, "633 nm": 51, "650 nm": 50}, "permittivity_at_633_nm": {"ε1": 5.9, "ε2": 21}, "interband_ε2": {"0.5 eV": 79, "0.75 eV": 37, "1 eV": 19, "1.25 eV": 17, "1.5 eV": 18, "2 eV": 21, "3 eV": 13, "5 eV": 10}, "colour_CIELAB": {"L*": 77, "a*": 0, "b*": 1, "C*": 1}, "sunlight_absorbed_by_an_opaque_piece_percent": 45, "daylight_through_a_10_nm_film_percent": 23, "width_of_hyperbolic_range_eV": 0.0, "absorption_of_a_small_sphere_in_water_um2_per_um3": {"400 to 700 nm": 14, "700 to 1350 nm": 6.5}, "mean_interband_ε2_from_800_to_2500_nm": 29}, "ground_state": {"method": "r²SCAN", "program": "dft", "energy_above_hull_meV_per_atom": 0, "magnetic_order": "none"}, "notes_on_the_results": {"notes": ["The free electrons' plasma energy is 4.27 eV (4.3 across c and 4.2 along c). The mean ε₁ first rises through zero at 1.23 eV, but with an ε₂ of 18 that is too damped to count as a plasmon. The lowest zero that is sharp, or has little loss, is the plasmon at 17.81 eV.", "Up to 8 eV, the mean ε₂ of the transitions between bands has local peaks of 81 at 0.5 eV and 21 at 2.0 eV. It is already over 1 at 0.3 eV, the lowest energy that is looked at, so no onset is given. A clear window, in which it stays under 1 just above the plasmon, is looked for only where the plasmon lies under 5 eV.", "At 633 nm, depending on the polarisation, it reflects 52% across c and 48% along c, a contrast of 4 points.", "The absorption of a small sphere of it in water has no strong, clear peak between 0.5 and 5 eV, but rises to 48 μm² per μm³ by 5 eV. The sphere's plasmon needs ε₁ near −3.5 and a small ε₂.", "From 3.69 eV to 5.09 eV, ε₁ is negative for one polarisation and positive for another, and that is the widest of several such stretches. But to count as hyperbolic it has to be larger in size than ε₂ in both, and no such range is 0.05 eV wide. Within that stretch it comes nearest at 4.16 eV, where ε is −1.3 + 11i across c and 3.6 + 9.7i along c."]}, "run_times": {"this_property": ["r²SCAN single point with independent-particle optics (5 atoms, 864 k-points, 34 empty bands, k·p interpolation between the k-points): 4.5 min on 4 vCPUs (AMD EPYC)."]}}